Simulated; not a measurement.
{"formula": "LaNpN3", "space_group": "Imma", "property": "effective masses", "method": {"name": "r²SCAN without spin–orbit coupling or phonons, as the bare bands' conductivity masses, averaged over each edge's carriers at 300 K", "program": "The DFT code and BoltzTraP2 26.3.1", "known_error": "We have no test on magnets or on f bands, whose masses depend strongly on the functional."}, "notes": ["A carrier's mass is the harmonic mean over directions.", "The distance to the next band is the least at one k-point, among the states within 0.1 eV of the edge.", "The moments are held in their order, which a real crystal may have lost at 300 K. Another order, even of nearly the same energy, can halve or double a heavy mass.", "In reality an actinide's 5f bands are much changed by spin–orbit coupling and by correlation, which are left out, so the figures for any edge that is made of them are only a rough guide.", "The remaining notes are on the crystal's structure and ground state.", "A partly filled 5f shell has several states in r²SCAN, and a calculation can end in one that is up to 0.1 eV per atom above the lowest, with another gap and another ranking of the magnetic orders.", "The ground state's moments on neptunium are the spins alone, without the orbital moments that spin–orbit coupling brings. The real moments on neptunium, and their order, may be quite different, or they may vanish.", "r²SCAN puts the filled 5f levels of neptunium too high and the empty ones too low, so the real gap may be much wider than r²SCAN's.", "With spin–orbit coupling a gap in r²SCAN is usually too narrow, so it needn't be nearer the real one than the gap without.", "r²SCAN can choose the wrong magnetic order, or give one to a crystal that really has none."], "caution": "Some of these results are doubtful; see the notes after them.", "structure": {"cell": {"a": 5.905, "b": 8.388, "c": 5.991}, "sites": [["La", "4e", 0, 0.25, 0.4898], ["Np", "4a", 0, 0, 0], ["N", "4e", 0, 0.25, 0.9077], ["N", "8g", 0.25, 0.0516, 0.25]], "relaxed_in": "r²SCAN", "starting_structure": "a calculated one, made by putting other elements into a structure from the Materials Project or the Crystallography Open Database and relaxing it with the learned potential PET-OMat"}, "values": {"electron_mass_mₑ": 0.95, "electron_masses_by_direction_mₑ": {"along b": 0.86, "along c": 0.9, "along a": 1.1}, "electron_density_of_states_mass_mₑ": 1.0, "effective_density_of_conduction_states_at_300_K_per_cm3": 2.7e+19, "conduction_bottom_at": "Γ", "distance_to_the_next_conduction_band_of_its_spin_eV": 0.02, "hole_mass_mₑ": 0.92, "hole_masses_by_direction_mₑ": {"along c": 0.6, "along b": 1.1, "along a": 1.4}, "hole_density_of_states_mass_mₑ": 0.98, "effective_density_of_valence_states_at_300_K_per_cm3": 2.4e+19, "valence_top_at": "Γ", "distance_to_the_next_valence_band_of_its_spin_eV": 0.17}, "ground_state": {"method": "r²SCAN", "program": "dft", "energy_above_hull_meV_per_atom": 8, "magnetic_order": "antiferromagnetic"}, "notes_on_the_results": {"notes": ["Spin–orbit coupling, which is left out, takes much of r²SCAN's gap, so the real masses may be far from these, and even several times lighter.", "The gap of these bands, 1.01 eV, is well under HSE06's, 1.74, so their edges may be other states than the real ones, or have other shapes.", "The remaining notes are on the crystal's structure and ground state.", "The crystal lies 8 meV per atom above another structure of this formula, one built by analogy with a form of LaUN₃, in space group Pnma."]}, "run_times": {"this_property": ["r²SCAN single point with band energies, 5 runs (10 atoms, 300 k-points, spin-polarised): from 29 s (bands at 320 k-points) to 66 s (bands at 252 k-points) on 16 vCPUs, summing to 4.3 min.", "BoltzTraP2, band interpolation and Boltzmann transport (10 atoms, 18 bands, 570 irreducible k-points): 16 s on 4 vCPUs (AMD EPYC).", "Together these used 70 vCPU-minutes."]}}